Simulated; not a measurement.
{"formula": "Pb7SBr12", "space_group": "R-3", "property": "relaxed structure and formation energy", "method": {"name": "r²SCAN+rVV10", "program": "dft"}, "notes": ["A learned potential took the relaxation's first steps, and DFT finished it. No distortion of lower symmetry was looked for, except any that an order of spins or orbitals brings, so the crystal may be unstable against one.", "The values with spin–orbit coupling rest on a further run, with no atom moved. All the others leave it out. In our tests on four compounds of Pb, formation energies lay 0.12 eV per atom below measured enthalpies on average without the coupling, and 0.03 below with it.", "The hull is built from a list of measured and predicted phases of these elements, in the same method. Most of those were relaxed by a learned potential and then loosely by DFT, which in a few left the potential's cell as it was.", "Without spin–orbit coupling, which lowers free atoms of Tl, Pb, Bi and Po, the cohesive energy is too high.", "A label such as Pb1 counts that element's sites, in the structure's order.", "The formation energy is relative to fcc Pb, orthorhombic S₈ and solid Br₂.", "Our list of phases has no other structure of this formula, so none was compared.", "Without spin–orbit coupling, the gap in r²SCAN+rVV10 of a halide of Tl or Pb is typically about 10% too narrow.", "With spin–orbit coupling a gap in r²SCAN+rVV10 is usually too narrow, so it needn't be nearer the real one than the gap without."], "structure": {"cell": {"a": 15.283, "c": 10.631}, "sites": [["Pb", "3a", 0, 0, 0], ["Pb", "18f", 0.0488, 0.1793, 0.3354], ["S", "3b", 0, 0, 0.5], ["Br", "18f", 0.0257, 0.591, 0.1611], ["Br", "18f", 0.0472, 0.1789, 0.8317]], "relaxed_in": "r²SCAN+rVV10", "before_relaxation": {"source": "a calculated one from the Alexandria database", "space_group": "R-3", "cell": {"a": 15.685, "c": 10.918}, "sites": [["Pb", "3a", 0, 0, 0], ["Pb", "18f", 0.0461, 0.1785, 0.3382], ["S", "3b", 0, 0, 0.5], ["Br", "18f", 0.0278, 0.5884, 0.1546], ["Br", "18f", 0.0412, 0.1708, 0.827]]}}, "values": {"formation_energy_eV_per_atom": -0.957, "energy_above_hull_meV_per_atom": 61, "cohesive_energy_eV_per_atom": 3.09, "band_gap_eV": 2.49, "gap_is_direct": true, "least_direct_gap_eV": 2.49, "density_g_per_cm3": 5.66, "volume_Å3_per_atom": 35.84, "magnetic_order": "none", "formation_energy_with_spin_orbit_eV_per_atom": -0.861, "band_gap_with_spin_orbit_eV": 1.88, "least_direct_gap_with_spin_orbit_eV": 1.88, "dimensions_of_bonding": 3, "is_polar": false, "nearest_neighbours_Å": {"Pb–Br": 3.0, "Pb–S": 3.01}, "neighbours": {"Pb1": "6 Br at 3.04 Å [PbBr₆ octahedron]", "Pb2": "5 Br (1 at 3.00, 3 at 3.01 and 1 at 3.05 Å) and 1 S at 3.01 Å [PbBr₅S octahedron]", "S": "6 Pb at 3.01 Å", "Br1": "3 Pb (1 at 3.00 and 2 at 3.01 Å)", "Br2": "3 Pb (1 at 3.01, 1 at 3.04 and 1 at 3.05 Å)"}, "lowest_mixture_of_other_formulas": [{"formula": "PbBr2", "space_group": "Pnma", "share_of_atoms": 0.6, "formation_energy_eV_per_atom": -1.055, "structure_is_from": "the Materials Project"}, {"formula": "Pb3SBr4", "space_group": "P2_1/m", "share_of_atoms": 0.4, "formation_energy_eV_per_atom": -0.962, "structure_is_by_analogy": true}], "energy_above_that_mixture_meV_per_atom": 61}, "notes_on_the_results": {"notes": ["Through its 6 Br, Pb1 shares edges with 6 Pb. Through its 1 S and 5 Br, Pb2 shares edges with 6 Pb, and corners with 3 Pb (Pb–Br/S–Pb 178 to 180°).", "No moments survive from a start with parallel spins.", "The band gap is direct, at the zone-boundary point k = (0, 1, 0.5). Here k is in the reciprocal axes of the conventional cell."], "on_the_method": {"known_error": "On compounds with a large volume per atom in our tests, it missed measured formation enthalpies by 0.06 eV per atom and volumes by 1.7% on average. Its competing phases and elements may have used any of our builds. Put on one zero, their energies agreed within 0.13 meV per atom in nine of ten, but about one magnetic run in fifty ended in another state."}}, "run_times": {"relaxation_and_ground_state": ["The learned potential PET-MAD, first guess at the structure, which DFT may not use (20 atoms): 11 s on 4 vCPUs (Intel Xeon).", "r²SCAN+rVV10 single point (20 atoms, 3×3×3 k-mesh, spin-polarised): 10 s on 16 vCPUs (Intel Xeon).", "r²SCAN+rVV10 single point (20 atoms, 2×2×2 k-mesh): 7 s on 4 vCPUs (Intel Xeon).", "r²SCAN+rVV10 relaxation, 2 runs (20 atoms): 16 s (4×4×4 k-mesh, 2 steps) and 26 s (3×3×3 k-mesh, 9 steps) on 16 vCPUs (Intel Xeon).", "r²SCAN+rVV10 single point with band energies, 2 runs (20 atoms, 3×3×3 k-mesh): 8 s (bands at 12 k-points) and 14 s (bands at 39 k-points) on 16 vCPUs (Intel Xeon).", "r²SCAN+rVV10+SOC single point with band energies, 2 runs (20 atoms, 2×2×2 k-mesh): 8 s (bands at 8 k-points) and 18 s (with a search for the band edges over many further k-points) on 16 vCPUs.", "Together these used 28 vCPU-minutes."]}}